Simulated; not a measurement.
{"formula": "CrPO4", "space_group": "Cmcm", "property": "surface energy and band edges", "of": {"face": "(1 1 2)", "termination": "O, with O at 0.98 Å beneath it as cut"}, "method": {"name": "r²SCAN+U (U = 1 eV on Cr) on a slab, with HSE06 for the band edges that are marked so", "program": "dft", "known_error": "Magnets with a gap are untested, and on ten faces of other crystals ionisation energies were on average 0.8 eV too low in r²SCAN and 0.4 eV off in HSE06, and up to 1.7 and 1.1 too low. No slab in those tests had a U."}, "notes": ["The slab was started in the crystal's magnetic order, and no other was tried at the face.", "The band edges are the crystal's own, and leave out the face's states in the gap.", "The moments are sizes, for each element's outermost atoms, however deep those lie. Each is within a sphere whose radius is about 0.4 of its atom's shortest bond, so a change in that bond at the face changes the value by that alone.", "The cut isn't flat, but goes round some atoms.", "The cut breaks 12.1 Cr–O (1.93 to 2.04 Å) bonds per nm², for the two new faces together.", "With a U, the d or f electrons at a face may have several states, and no other was sought.", "The slab is bare and stoichiometric. A learned potential (PET-OMat) chose its cut and starting positions, from which r²SCAN+U relaxed it, with its middle held. A reconstruction may have been missed.", "The remaining notes are on the crystal's structure and ground state.", "In our tests on oxides, the gap in r²SCAN with a U missed measured ones by 0.5 eV on average, and was about as often too wide as too narrow.", "r²SCAN+U can choose the wrong magnetic order, or give one to a crystal that really has none."], "caution": "Some of these results are doubtful; see the notes after them.", "values": {"surface_energy_J_per_m2": 1.07, "ionisation_energy_eV": 7.57, "electron_affinity_eV": 5.09, "ionisation_energy_hse06_eV": 8.56, "electron_affinity_hse06_eV": 4.58, "gap_at_face_eV": 1.64, "filled_surface_states_above_valence_top_eV": 0.2, "empty_surface_states_below_conduction_bottom_eV": 0.65, "tensile_surface_stress_averaged_over_directions_N_per_m": 2.6, "outer_atoms_move_out_from_slab_middle_A": {"O": -0.27}, "moment_within_spheres_of_topmost_atoms_μB": {"Cr": 2.39}, "their_moment_within_spheres_in_the_crystal_μB": {"Cr": 2.41}}, "structure": {"cell": {"a": 5.184, "b": 7.79, "c": 6.134}, "sites": [["Cr", "4a", 0, 0, 0], ["P", "4c", 0, 0.3496, 0.25], ["O", "8f", 0, 0.2459, 0.0429], ["O", "8g", 0.2454, 0.4697, 0.25]], "relaxed_in": "r²SCAN+U (U = 1 eV on Cr)", "starting_structure": "a calculated one from the Materials Project", "slab": {"atoms": 96, "thickness_A": 20.0, "surface_cell": {"a": 4.68, "b": 10.64, "gamma": 95.7}}}, "ground_state": {"method": "r²SCAN+U", "program": "dft", "energy_above_hull_meV_per_atom": 0, "magnetic_order": "antiferromagnetic"}, "notes_on_the_results": {"notes": ["Relaxing moves O atoms by up to 1.2 Å, so the values are of a face that has rearranged, and may no longer end as it was cut."]}, "run_times": {"this_property": ["The learned potential PET-OMat, first guess at the structure, which DFT may not use (12 atoms): 9 s on 4 vCPUs (AMD EPYC).", "The learned potential PET-OMat, screening and relaxations of candidate slabs, 3 runs (at most 96 atoms): from 1.8 min (1 face) to 11 min (13 faces) on 16 vCPUs, summing to 15 min.", "r²SCAN+U relaxation in a fixed cell (60 atoms, 8 k-points, spin-polarised, cell with vacuum, 6 steps): 5 s on one H100 GPU.", "r²SCAN+U relaxation in a fixed cell, 5 runs (spin-polarised, cell with vacuum): from 37 s (48 atoms, 8 k-points, 5 steps) to 3.7 min (120 atoms, 6 k-points, 7 steps) on 16 vCPUs (AMD EPYC), summing to 9.0 min.", "r²SCAN+U single point, 11 runs (spin-polarised): from 10 s (24 atoms, 60 k-points) to 2.3 min (120 atoms, 8 k-points, cell with vacuum) on 16 vCPUs, summing to 8.2 min.", "r²SCAN+U single point (12 atoms, 100 k-points, spin-polarised): 14 s on 4 vCPUs (Intel Xeon 6975P-C).", "r²SCAN+U single point with band energies, 3 runs (spin-polarised, cell with vacuum): from 1.8 min (72 atoms, 15 k-points, bands at 29 k-points) to 3.1 min (120 atoms, 8 k-points, bands at 17 k-points) on 16 vCPUs (AMD EPYC), summing to 7.5 min.", "r²SCAN+U single point with band energies (12 atoms, 64 k-points, bands at 1 k-point, spin-polarised): 14 s on 4 vCPUs (AMD EPYC).", "HSE06 single point with band energies (12 atoms, 64 k-points, bands at 2 k-points, spin-polarised): 24 s on 16 vCPUs (AMD EPYC).", "HSE06 single point, 2 runs (6 k-points, spin-polarised, cell with vacuum): 20 min (48 atoms) and 66 min (60 atoms) on 16 vCPUs (AMD EPYC).", "HSE06 single point, unfinished (72 atoms, 4 k-points, spin-polarised, cell with vacuum): 5.0 h on 16 vCPUs (AMD EPYC).", "Together these used 114 vCPU-hours and 5 s of an H100.", "These runs were for 3 cuts of its faces together."]}}